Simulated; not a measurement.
{"material": "amorphous Sb₅₈Ge₅S₂₈Se₉", "family": "selector and phase-change alloys", "design": {"base": "Sb", "second": "Ge", "second_percent": 5, "third": "S", "third_percent": 28, "fourth": "Se", "fourth_percent": 9}, "nominal_atomic_percent": {"Ge": 5.0, "S": 28.0, "Sb": 58.0, "Se": 9.0}, "method": "One cell of this glass, which learned potentials quenched from the melt and DFT then relaxed. One cell's values scatter about the glass's. The melts were cooled under a load, which was chosen to bring six trial glasses near their measured densities. So fast a quench leaves more disorder than a real glass has, and the composition may really crystallise or unmix. VASP then calculated the cells in r²SCAN+rVV10 at one k-point, without spin. A cell counts as relaxed if no force is over 0.15 eV/Å. A learned potential proposes how the ions follow a strain or a field, and directions in which it slides are pinned. That can leave one cell's modulus a fifth too high. The moduli are Voigt's averages, an upper bound. Neighbours are counted within 0.4 Å of the sum of their covalent radii but not across four-membered rings, and their means are over the atoms. The mean bond length averages each kind of bond's median. The formation energy is from the elements' crystals and molecules, whose runs had their own cutoff and k-meshes, with no correction. The electrons' responses are plain r²SCAN's. The spectrum is of independent electrons on a finer mesh, with the empty bands raised by HSE06's shift. Tauc's line is fitted where α is 100,000 to 400,000 per cm. The index is at 1550 nm, from that spectrum alone. The index leaves out the defects' absorption, below the Tauc gap or under 0.25 eV in r²SCAN. A nearly gapless cell's index can be a fifth from the others'.", "check_against_measurements": {"summary": "Against measurements on chalcogenide films and glasses, this method's mean error, and its root-mean-square error in a change, were: density 3% low and 4% (32 cases, and 1 with no value); Young's modulus 14% low and 20% (32 cases); index 7% high and 11% (18 cases); dielectric constant κ 4% high and 24% (8 cases, and 2 with no value); Tauc gap 22% low and 29% (27 cases). Over amorphous materials of all sorts, they were 1% high and 2% for 50 bond lengths, and 1% high and 13% for 53 coordination numbers. Between like materials the Tauc gap did no better than predicting no change. There were too few cases to judge dielectric constant κ. No formation energy or thermal conductivity was compared.", "properties": {"density": {"bar": "met", "least_change_taken_as_resolved": "10%"}, "Young's modulus": {"bar": "missed, with an error in a change of 20%, against a bar of 13% and 44% for predicting no change", "least_change_taken_as_resolved": "22%"}, "refractive index": {"bar": "missed, with an error in a change of 11%, against a bar of 3.5% and 22% for predicting no change", "least_change_taken_as_resolved": "13%"}, "mean bond length": {"bar": "missed, with an error in a change of 2.7% among films, against a bar of 2% and 22% for predicting no change", "least_change_taken_as_resolved": "4%"}, "mean coordination number": {"bar": "missed, with an error in a change of 13% (15% among films), against a bar of 10% and 69% for predicting no change", "least_change_taken_as_resolved": "17%"}}, "failed": {"Tauc gap, between like materials": "an error in a change of 29%, against a bar of 9% and 24% for predicting no change"}}, "atoms_in_the_cell": {"Ge": 5, "S": 28, "Sb": 58, "Se": 9}, "density_g_per_cm3": 5.14, "youngs_modulus_gpa": 28.853, "mean_coordination": 2.74, "mean_bond_length_angstrom": 2.674, "formation_energy_ev_per_atom": -0.064, "bulk_modulus_gpa": 20.868, "shear_modulus_gpa": 11.364, "failures": [], "structure_from_the_learned_potential": {"cubic_cell_side_angstrom": 14.144, "positions_angstrom": {"Ge": [[0.904, 0.767, 5.218], [1.489, 10.706, 2.577], [4.928, 3.81, 12.296], [8.168, 5.514, 10.145], [3.554, 12.781, 4.59]], "S": [[3.87, 5.143, 10.798], [3.447, 8.932, 0.242], [2.071, 6.706, 6.115], [7.618, 10.603, 7.524], [5.1, 12.475, 6.15], [8.658, 12.343, 10.613], [2.982, 7.813, 9.011], [0.034, 1.418, 13.707], [9.319, 8.319, 14.05], [12.267, 9.283, 11.063], [6.241, 6.682, 13.461], [0.53, 4.641, 9.404], [5.107, 1.117, 0.494], [7.002, 13.786, 3.26], [8.494, 6.65, 2.956], [1.632, 12.646, 5.698], [5.213, 13.074, 9.243], [0.33, 0.242, 3.035], [3.696, 11.223, 3.015], [9.722, 6.956, 10.926], [12.89, 0.064, 6.277], [2.193, 2.968, 1.836], [12.399, 10.455, 2.193], [10.391, 3.495, 1.31], [3.801, 0.728, 3.931], [13.999, 5.076, 0.805], [8.754, 10.891, 2.108], [12.713, 7.171, 3.354]], "Sb": [[1.552, 8.205, 1.687], [3.379, 1.585, 8.722], [1.224, 7.459, 12.093], [11.677, 5.797, 11.786], [7.05, 8.667, 0.707], [6.381, 3.021, 8.211], [6.512, 5.596, 4.11], [11.13, 0.052, 2.857], [12.376, 12.603, 11.997], [10.226, 12.011, 0.287], [13.83, 2.558, 2.006], [8.567, 5.131, 0.874], [1.444, 4.788, 13.061], [1.181, 3.114, 7.552], [6.325, 13.15, 0.916], [13.453, 8.964, 5.671], [8.908, 1.608, 2.012], [7.611, 3.733, 12.066], [9.175, 10.267, 12.253], [6.322, 3.564, 2.036], [11.471, 10.092, 8.899], [0.114, 2.94, 11.197], [2.472, 5.486, 4.008], [3.542, 1.593, 11.616], [3.712, 5.329, 7.435], [6.602, 10.716, 5.315], [7.87, 1.579, 10.191], [1.126, 13.255, 11.607], [5.878, 14.027, 11.412], [4.535, 5.267, 0.449], [11.321, 3.564, 8.091], [4.265, 7.549, 11.152], [10.956, 1.649, 5.419], [13.444, 7.255, 10.005], [8.586, 0.115, 13.658], [13.519, 0.999, 8.527], [11.566, 5.239, 4.404], [12.307, 6.15, 7.069], [4.627, 8.718, 5.798], [5.963, 10.728, 9.382], [7.003, 1.459, 5.839], [12.0, 6.56, 0.521], [13.671, 11.465, 4.175], [2.787, 0.593, 1.666], [9.037, 12.526, 4.042], [10.769, 12.916, 9.61], [8.724, 4.654, 7.66], [13.627, 8.895, 13.92], [10.728, 9.868, 5.591], [3.365, 10.094, 8.094], [9.986, 7.801, 7.536], [3.215, 11.226, 13.501], [11.817, 0.948, 13.33], [6.275, 6.723, 7.024], [11.334, 3.041, 11.104], [10.617, 8.871, 2.871], [1.642, 13.38, 8.812], [4.504, 7.415, 3.18]], "Se": [[13.641, 3.677, 4.602], [1.985, 10.736, 11.276], [6.631, 10.357, 12.865], [1.022, 11.901, 0.563], [6.642, 7.396, 9.682], [4.108, 3.839, 5.253], [9.123, 0.149, 6.689], [13.859, 10.252, 7.981], [8.572, 3.222, 4.754]]}}, "structure_relaxed_by_dft": {"cubic_cell_side_angstrom": 14.291, "positions_angstrom": {"Ge": [[0.741, 0.793, 5.195], [1.4, 10.805, 2.509], [5.085, 3.903, 12.428], [8.384, 5.662, 10.306], [3.365, 12.894, 4.647]], "S": [[4.117, 5.381, 11.008], [3.518, 9.056, 0.213], [2.165, 6.776, 6.411], [7.51, 10.759, 7.608], [4.812, 12.571, 6.312], [9.066, 12.617, 10.835], [3.283, 7.887, 9.237], [14.008, 1.104, 13.821], [9.532, 8.515, 0.03], [12.503, 9.131, 11.097], [6.388, 6.777, 13.575], [0.736, 4.561, 9.675], [5.057, 1.124, 0.565], [6.937, 13.813, 3.416], [8.438, 6.768, 3.074], [1.377, 12.759, 5.628], [5.389, 13.36, 9.264], [0.227, 0.214, 2.981], [3.571, 11.309, 3.092], [9.891, 7.108, 11.119], [12.919, 0.085, 6.352], [2.031, 2.86, 1.683], [12.414, 10.49, 2.019], [10.378, 3.473, 1.415], [3.725, 0.679, 3.972], [14.266, 5.062, 0.868], [8.801, 10.919, 2.363], [12.927, 7.146, 3.215]], "Sb": [[1.59, 8.295, 1.621], [3.461, 1.796, 8.673], [1.311, 7.438, 12.153], [11.86, 5.861, 11.893], [7.224, 8.874, 0.684], [6.569, 3.148, 8.408], [6.477, 5.69, 4.193], [11.069, 14.247, 3.089], [12.855, 12.367, 11.715], [10.491, 12.607, 0.407], [13.818, 2.412, 1.909], [8.623, 5.184, 1.012], [1.42, 4.765, 13.19], [1.085, 3.174, 7.648], [6.257, 13.273, 1.033], [13.67, 9.214, 5.657], [8.902, 1.622, 2.213], [7.789, 3.875, 12.254], [9.598, 10.616, 12.533], [6.287, 3.656, 2.121], [11.518, 9.918, 9.025], [0.085, 2.826, 11.437], [2.44, 5.554, 4.269], [3.516, 1.817, 11.573], [3.932, 5.447, 7.623], [6.433, 10.943, 5.406], [7.946, 1.656, 10.44], [1.304, 13.321, 11.434], [5.818, 14.284, 11.525], [4.616, 5.359, 0.404], [11.575, 3.643, 8.125], [4.805, 7.708, 11.367], [11.047, 1.708, 5.582], [13.714, 7.099, 10.041], [8.472, 0.216, 13.995], [13.753, 0.911, 8.602], [11.67, 5.293, 4.307], [12.501, 6.248, 6.956], [4.581, 8.816, 5.872], [5.911, 10.956, 9.475], [7.126, 1.532, 6.059], [12.291, 6.553, 0.693], [13.62, 11.629, 3.975], [2.763, 0.522, 1.676], [8.964, 12.588, 4.251], [11.048, 12.82, 9.474], [8.904, 4.725, 7.804], [13.821, 8.818, 13.962], [10.916, 10.035, 5.632], [3.325, 10.137, 8.25], [10.113, 7.845, 7.383], [3.251, 11.316, 13.578], [11.779, 0.42, 13.034], [6.444, 6.917, 6.97], [11.429, 3.164, 11.03], [10.542, 9.106, 2.876], [1.904, 13.623, 8.656], [4.412, 7.499, 3.289]], "Se": [[13.549, 3.509, 4.567], [2.094, 10.796, 11.27], [7.022, 10.704, 13.072], [1.024, 11.946, 0.425], [6.933, 7.624, 9.804], [4.09, 3.879, 5.41], [9.236, 0.223, 6.949], [13.906, 10.337, 8.03], [8.554, 3.383, 4.928]]}}, "run_times": ["melt and quench on a learned NEP in LAMMPS, and an anneal on PET-MAD-S 1.6, 6 runs (100 atoms): 1,325 to 1,787 s each on 4 vCPUs (AMD EPYC).", "r²SCAN+rVV10 relaxation in VASP, 6 runs (100 atoms): 591 to 1,916 s each on 16 vCPUs (AMD EPYC).", "r²SCAN response to a field in VASP, 3 runs (100 atoms): 2,222 to 6,521 s each on 16 vCPUs (AMD EPYC, Intel Xeon).", "r²SCAN+rVV10 force constants in VASP, 3 runs (100 atoms): 719 to 1,107 s each on 16 vCPUs (AMD EPYC).", "r²SCAN+rVV10 elastic constants in VASP, 6 runs (100 atoms): 868 to 1,950 s each on 16 vCPUs (AMD EPYC, Intel Xeon).", "HSE06 levels in VASP, 4 runs (100 atoms): 144 to 247 s each on 16 vCPUs (AMD EPYC, Intel Xeon).", "r²SCAN optical spectrum in VASP, 4 runs (100 atoms): 488 to 931 s each on 16 vCPUs (AMD EPYC, Intel Xeon).", "r²SCAN response to a field in VASP, with no result: 120 s on 16 vCPUs (AMD EPYC)."]}